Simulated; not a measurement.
{"series": "On bare bixbyite In₂O₃(111), one In atom takes one CH₃COO after another", "what_changes": "their number", "about": "These values are gathered from the members' own records, and the series may have further members that aren't given here. A pair of members is compared in the methods that have both. The methods disagree on it if two put it in opposite orders, each by more than any stated margin, and it's otherwise too close to tell if one is within that margin. Signs are counted likewise. A percentage is null where the mean size is within the margin. Agreement between methods doesn't show that they're right.", "quantities": [{"quantity": "the energy to take up the last ligand from its acid, in eV", "methods_and_checks": ["A model of a step in thermal atomic layer etching. Materials and reagents are varied systematically, so this pair needn't be a known or workable etch. Each value is the energy of its equation's right side less the left, so a large positive one is a very unfavourable step. What isn't in square brackets is a gas. Each gas is the one written molecule, though some would condense or form dimers, as those of Al and Ga do strongly. Plane-wave PAW DFT, with no zero-point terms. Learned potentials proposed the structures, r²SCAN+rVV10 converged them, and any other method is a single point on those. RPBE has no dispersion term, so can put a state that dispersion binds, as it does a large adsorbed molecule, far too high. This sort missed our check against whether acetylacetone etches oxide powders continuously, a little or not at all, which tests only an order. Over 9 cases, the energy of an atom's whole removal from one flat face in r²SCAN+rVV10 put 7 of 20 like pairs (35%) in the measured order, where the mark was 75% and chance gives 50%. So these energies alone don't tell which oxides an acid etches. No other acid was tested. Split afterwards, 4 of 6 pairs of one valence were right, but only 3 of the other 14. The likely reason is that these energies lack the entropy of the gas that is used up, and so favour a metal that takes more ligands. With two or more ligands on the atom, one search alone can miss a far lower form. "], "members": [{"member": "1", "note": "[surface] + CH₃COOH → [In with 1 CH₃COO, 1 H]. By a learned potential, the surface with 1 CH₃COO on its In atom and 1 H on its O atoms is metastable by about 0.4 eV.", "r²SCAN+rVV10": -2.26, "HSE06-D3(BJ)": -2.17, "rev-vdW-DF2": -1.79, "RPBE": -1.01, "ωB97M-V": -2.3}, {"member": "2", "note": "[In with 1 CH₃COO, 1 H] + CH₃COOH → [In with 2 CH₃COO, 2 H]. With 2 CH₃COO, 1 of the surface's own O has changed site. That state's energy includes this, on which the methods can differ much. By a learned potential, the surface with 2 CH₃COO on its In atom and 2 H on its O atoms is metastable by about 0.6 eV.", "r²SCAN+rVV10": -1.82, "HSE06-D3(BJ)": -1.62, "rev-vdW-DF2": -1.43, "RPBE": -0.4, "ωB97M-V": -1.9}, {"member": "3", "note": "[In with 2 CH₃COO, 2 H] + CH₃COOH → [In with 3 CH₃COO, 3 H]. With 2 CH₃COO, 1 of the surface's own O has changed site. That state's energy includes this, on which the methods can differ much. With 3 CH₃COO, 2 of the surface's own O have changed site. That state's energy includes this, on which the methods can differ much. By a learned potential, the surface with 3 CH₃COO on its In atom and 3 H on its O atoms is metastable by about 1.0 eV.", "r²SCAN+rVV10": -1.34, "HSE06-D3(BJ)": -1.17, "rev-vdW-DF2": -0.94, "RPBE": 0.06, "ωB97M-V": -1.37}], "agreement": {"margin": 0.03, "all methods but RPBE": {"on_each_member's_sign": {"agree": 3, "disagree": 0}, "on_each_pair's_order": {"agree": 3, "disagree": 0}}, "all methods": {"on_each_member's_sign": {"agree": 2, "disagree": 1}, "on_each_pair's_order": {"agree": 3, "disagree": 0}}, "HSE06-D3(BJ) against r²SCAN+rVV10": {"on_each_member's_sign": {"agree": 3, "disagree": 0}, "on_each_pair's_order": {"agree": 3, "disagree": 0}, "mean_difference": 0.153, "mean_absolute_difference_as_percent_of_the_mean_size": 8.5, "mean_absolute_difference_in_changes_between_members_as_percent_of_their_mean_size": 12.0}, "rev-vdW-DF2 against r²SCAN+rVV10": {"on_each_member's_sign": {"agree": 3, "disagree": 0}, "on_each_pair's_order": {"agree": 3, "disagree": 0}, "mean_difference": 0.42, "mean_absolute_difference_as_percent_of_the_mean_size": 23.2, "mean_absolute_difference_in_changes_between_members_as_percent_of_their_mean_size": 8.7}, "ωB97M-V against r²SCAN+rVV10": {"on_each_member's_sign": {"agree": 3, "disagree": 0}, "on_each_pair's_order": {"agree": 3, "disagree": 0}, "mean_difference": -0.05, "mean_absolute_difference_as_percent_of_the_mean_size": 2.8, "mean_absolute_difference_in_changes_between_members_as_percent_of_their_mean_size": 5.4}, "RPBE against r²SCAN+rVV10": {"on_each_member's_sign": {"agree": 2, "disagree": 1}, "on_each_pair's_order": {"agree": 3, "disagree": 0}, "mean_difference": 1.36, "mean_absolute_difference_as_percent_of_the_mean_size": 75.1, "mean_absolute_difference_in_changes_between_members_as_percent_of_their_mean_size": 18.5}}}]}